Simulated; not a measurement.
{"step": "MoO2(NH2)Br2* → MoO2(NH2)Br* + Br*", "face": "β-Mo₂N(001)", "about": "Part of a network of reactions for the thermal atomic layer deposition of Mo2N on itself. The slab was cut from the crystal at rev-vdW-DF2's lattice (a = 4.244, c = 7.987 Å), and is 10.3 Å thick, with its lowest 67% of atoms held and Mo and N outermost. In rev-vdW-DF2 it had the lowest surface energy of 12 endings with the film's own formula, of 8 low-index faces that aren't polar, each in its smallest cell. In rev-vdW-DF2's tests of this slab with Cl, CO and an adatom, a finer k-mesh than the energies' moved an energy of adsorption by up to 0.03 eV (1.3%), a wider cell (where the site was the same) by 0.01 eV (0.4%), and more held layers by 0.01 eV (0.6%), where the percentages are of those energies' mean size. In rev-vdW-DF2 3.5% of the bulk crystal's phonon modes are imaginary, down to 125i cm⁻¹, so it may distort, though this slab didn't. By that functional's static energies this ending would take up more N wherever the film is stable, so a lone fragment here binds to a face that would probably be partly covered. Vibrations are taken on a rigid slab, so by the reduced mass the stretch of a bond to one of its N, other than H's, can be a quarter or more too low. The film is taken to be this form of the crystal, though it may grow in another, or be amorphous.", "method": "Plane-wave PAW DFT in our DFT code. rev-vdW-DF2 made the structures and vibrations, from starts that learned potentials proposed, and r²SCAN+rVV10, optB88-vdW and RPBE are single points on those structures. optB88-vdW is close kin to rev-vdW-DF2, so their agreement shows little, and RPBE has no dispersion, so it binds large fragments too weakly. A star marks what is adsorbed. Each fragment is alone in its cell on a clean face, where a film that grows is crowded and rough. Energies are electronic, with no zero-point energy unless they say so. The slab is Mo72N36, with its lowest 72 atoms held, in a cell of 1.08 nm² by 27.5 Å, with a dipole correction. Its k-mesh is 2×2 shifted for structures and 3×3 shifted for energies, which are extrapolated from a Gaussian smearing of 0.2 eV. Each energy had a search for lower electronic states. rev-vdW-DF2's also tested for a magnet, and the other methods have spin only where it found one. Wavenumbers are with the slab held still, so by the reduced mass the stretch of a bond to one of its atoms is too low, by up to about half where that atom is much the lighter. Reactants and products are each at their lowest found, and apart, from runs that aren't among those timed here. Atoms count as bonded within 1.22 times the sum of their covalent radii plus 0.1 Å, and hollows of different stacking aren't told apart.", "search": "The learned potential PET-MAD began 18 scans and 40 guesses with the bonds half made, and refined the lowest, which it also tried at 24 other places. Another learned potential climbed from 32 copies of the lowest tops. DFT tried 3 of the lowest paths, and a lower one may exist. Moves between sites and conformers are taken to be faster than the step. One calculator jumped between all these structures, which is the likely cause of any warning on its trajectory's energy.", "known_errors": ["Against 15 barriers of small molecules on Ru, Rh, Ir and NiAl, derived from measurements (three are those of functionals that match molecular beams, one of them RPBE), the mean absolute error was 0.41 eV (46% of the mean size) in rev-vdW-DF2, 0.50 (55%) in r²SCAN+rVV10, 0.35 (39%) in optB88-vdW and 0.16 (18%) in RPBE. On average rev-vdW-DF2 put the 7 from the gas 0.56 eV (77%) too low, the 5 splittings on the surface 0.29 eV (31%) too low and the 3 recombinations 0.28 eV (22%) too high. In rev-vdW-DF2, 29 differences between them of over 0.2 eV (0.87 on average) were 58% off, and 86% had the right sign. So rev-vdW-DF2 missed our pass mark (0.2 eV and 25%, with differences under 50% off and 85% right in sign). RPBE met it. Trends between faces are barely tested. No measured case had a halogen, a precursor or a large ligand, or was on Mo or a silicide.", "In all 26 whole reactions that were checked against tabulated enthalpies (of metal halides, carbonyls and RuO₄), all four methods put the way from the gaseous precursor to the film too far uphill, by a mean 1.6 to 1.9 eV a molecule (47% to 57% of the mean size). Their spread doesn't show this error, and how it's shared among the steps is unknown.", "A random 162 steps were searched again on PET-MAD alone, about three times as hard and from another seed. In rev-vdW-DF2 its top was over 0.1 eV lower (about 14% of a typical barrier) in 24, and that much higher in 11. Only 10 of the lower ones were converged saddles that lead to the products, and those were at most 0.5 eV lower.", "As a test of the program alone, VASP made r²SCAN+rVV10 single points on the same structures for 1099 steps of smaller fragments without spin. Its barriers differed from our DFT code's by a mean 0.004 eV (0.6% of their mean size), and by at most 0.03."], "outcome": "The top is a saddle that was converged on DFT's forces, with a negative curvature along its mode. DFT relaxations from its two sides gave the structures before and after it. Those could stop at 0.05 eV/Å, so either may be a shelf and no true minimum.", "top_above_the_reactants_eV": {"rev-vdW-DF2": 0.08, "r²SCAN+rVV10": 0.12, "optB88-vdW": 0.07, "RPBE": 0.06, "range": "0.06 eV, of values near zero (0.05 eV without RPBE)"}, "reaction_energy_eV": {"rev-vdW-DF2": -1.36, "r²SCAN+rVV10": -1.35, "optB88-vdW": -1.31, "RPBE": -1.02, "range": "0.34 eV, 27% of their mean size (0.05 eV without RPBE)", "signs": "agree"}, "rates": {"about": "By transition-state theory, at kT/h over the highest in free energy of the top and the two sides, with no tunnelling, diffusion or count of equivalent paths. Where two fragments meet, a constant is per site, and is to be multiplied by both coverages. The adsorbate's atoms vibrate harmonically on a rigid slab, with imaginary modes and those under 50 cm⁻¹ raised to that, which understates the entropy of what is loosely bound.", "°C": [200, 300, 400], "forward": {"rev-vdW-DF2_zero_point_change_to_the_top_eV": -0.01, "rev-vdW-DF2_prefactor_over_the_top_at_300_°C_per_s": "2.8e+12", "log10_rate_constant_per_s": {"rev-vdW-DF2": [11.7, 11.8, 11.9], "r²SCAN+rVV10": [11.3, 11.5, 11.6], "optB88-vdW": [11.8, 11.9, 12.0], "RPBE": [11.9, 12.0, 12.1], "range": [0.6, 0.5, 0.5], "range_without_RPBE": [0.5, 0.4, 0.4]}}, "backward": {"rev-vdW-DF2_zero_point_change_to_the_top_eV": -0.01, "rev-vdW-DF2_prefactor_over_the_top_at_300_°C_per_s": "3.4e+12", "log10_rate_constant_per_s": {"rev-vdW-DF2": [-2.7, 0.0, 1.8], "r²SCAN+rVV10": [-3.1, -0.3, 1.6], "optB88-vdW": [-2.2, 0.4, 2.2], "RPBE": [1.0, 3.0, 4.5], "range": [4.1, 3.3, 2.9], "range_without_RPBE": [0.9, 0.7, 0.6]}}}, "in_rev-vdW-DF2": {"apart": {"MoO2(NH2)Br2*": "Mo to 4 Mo; Br to 1 Mo; N to 1 Mo; O to 1 Mo (×2)", "MoO2(NH2)Br*": "Mo to 4 Mo; Br to 1 Mo; N to 1 Mo; O to 1 Mo (×2)", "Br*": "Br to 4 Mo"}, "along_the_path": {"before": {"eV_against_the_top_on_the_structures_mesh": -0.03, "parting_Mo1–Br3_Å": 2.81, "bonded": "Mo to 4 Mo; Br to 1 Mo; N to 1 Mo; O to 1 Mo (×2)"}, "top": {"eV_against_the_top_on_the_structures_mesh": 0.0, "parting_Mo1–Br3_Å": 3.19, "bonded": "Mo to 4 Mo; Br to 1 Mo; N to 1 Mo; O to 1 Mo (×2)"}, "after": {"eV_against_the_top_on_the_structures_mesh": -1.0, "parting_Mo1–Br3_Å": 4.42, "bonded": "Mo to 4 Mo; Br to 1 Mo; Br to 2 Mo; N to 1 Mo; O to 1 Mo (×2)"}}, "at_the_top": {"bonds_to_the_slab_Å": {"Mo1–Mo(s)": [2.74, 2.79, 2.98, 3.01], "Br3–Mo(s)": [2.57], "N4–Mo(s)": [2.13], "O7–Mo(s)": [1.97], "O8–Mo(s)": [1.99]}, "own_bonds_Å": {"Mo1–Br2": 2.53, "Mo1–N4": 2.16, "N4–H5": 1.02, "N4–H6": 1.02, "Mo1–O7": 1.88, "Mo1–O8": 1.83}, "bader_charge_e": -1.6, "bader_charges_e": {"Mo1": 1.66, "Br2": -0.47, "Br3": -0.5, "N4": -1.18, "H5": 0.37, "H6": 0.37, "O7": -0.94, "O8": -0.92}, "work_function_eV": {"clean": 4.15, "with_it": 5.4}, "d_band_centre_of_the_bonded_atoms_when_clean_eV": -0.3, "largest_move_of_a_slab_atom_Å": 0.17, "wavenumbers_cm-1": "38i 47 52 53 113 129 146 169 191 229 249 287 407 436 490 501 580 640 688 731 766 1489 3356 3437", "structure_Å": "Mo1 0.00 0.00 1.81; Br2 -0.09 0.10 4.33; Br3 -2.19 2.29 2.14; N4 1.30 1.72 1.92; H5 2.13 1.49 2.48; H6 0.90 2.57 2.30; O7 -1.52 -1.10 1.75; O8 1.39 -1.19 1.81; Mo(s) 1.45 1.65 -0.21; Mo(s) -1.48 -1.24 -0.21; Mo(s) 1.42 -1.25 -0.18; Mo(s) -1.45 1.68 -0.24"}}, "run_times": ["a search for a fragment's poses with the learned potential PET-MAD (116 atoms): 1,817 s on 16 vCPUs (AMD EPYC).", "a search for a step's saddles with the learned potential PET-MAD (116 atoms): 1,009 s on 16 vCPUs (AMD EPYC).", "rev-vdW-DF2 search for a saddle and its ends in our DFT code, with the learned potential PET-MAD choosing the steps, 2 runs (116 atoms): 2,074 to 3,559 s each on 16 vCPUs (Intel Xeon).", "rev-vdW-DF2 relaxation of a slab in our DFT code (108 atoms): 56 s on 16 vCPUs (AMD EPYC).", "rev-vdW-DF2 single point on a slab in our DFT code, with a search for lower electronic states, 3 runs (108 to 116 atoms): 31 to 1,487 s each on 16 vCPUs (AMD EPYC, Intel Xeon).", "r²SCAN+rVV10 single point on a slab in our DFT code, with a search for lower electronic states, 2 runs (108 to 116 atoms): 227 to 434 s each on 16 vCPUs (AMD EPYC, Intel Xeon).", "optB88-vdW single point on a slab in our DFT code, with a search for lower electronic states, 2 runs (108 to 116 atoms): 93 to 95 s each on 16 vCPUs (AMD EPYC, Intel Xeon).", "RPBE single point on a slab in our DFT code, with a search for lower electronic states, 2 runs (108 to 116 atoms): 101 to 122 s each on 16 vCPUs (AMD EPYC, Intel Xeon).", "searches for saddles and their ends with a learned potential, and not DFT (116 atoms): 21 s on one shared H100.", "rev-vdW-DF2 force constants of an adsorbate by finite differences in our DFT code, 2 runs (116 atoms): 1,569 to 1,630 s each on 16 vCPUs (Intel Xeon)."]}